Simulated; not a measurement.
{"formula": "Ba4Pt2Cl", "space_group": "R-3m", "property": "optical response and colour of a metal", "method": {"name": "r²SCAN+rVV10", "program": "dft", "known_error": "In our tests on 21 metals, its reflectance near 633 nm missed the measured one by 4 percentage points in the median, but by 19 to 28 in copper, TiN and AuAl₂, and in an earlier test by 38 in VN."}, "notes": ["The spectrum is that of independent particles, without local fields or spin–orbit coupling. The free electrons' damping isn't calculated, but taken as 0.1 eV. The transitions between bands are smeared by 0.1 eV, and their lifetimes, which would smooth peaks and dips, are left out.", "A reflectance is a flat surface's at normal incidence, and the colour is that of its mirror reflection in daylight. They and ε are means over polarisations. The film is free-standing and has that mean ε, and the sunlight is AM1.5G. The sphere is far smaller than the wavelength, and a value for a range is a mean over photon energy. The dip is the lowest clear local minimum from 390 to 750 nm, and its place is only rough.", "Local fields would change ε most for light polarised perpendicular to its layers.", "The lowest plasmon is taken as the first energy at which ε₁ rises through zero with an ε₂ under 2, or under 5 if that zero is sharp. The strongest peak of energy loss can lie far higher."], "values": {"unscreened_plasma_energy_of_free_electrons_eV": 2.38, "least_unscreened_plasma_energy_over_polarisations_eV": 1.06, "polarisation_of_plasmon_and_onset": "across c", "lowest_plasmon_eV": 5.99, "interband_onset_eV": null, "reflectance_percent": {"450 nm": 16, "550 nm": 15, "633 nm": 33, "650 nm": 38}, "permittivity_at_633_nm": {"ε1": -0.89, "ε2": 3.5}, "dip_in_reflectance": {"wavelength_nm": 520, "reflectance_percent": 13}, "interband_ε2": {"0.5 eV": 14, "0.75 eV": 16, "1 eV": 15, "1.25 eV": 19, "1.5 eV": 11, "2 eV": 3.3, "3 eV": 3.7, "5 eV": 3.3}, "plasmonic_quality_−ε1/ε2_at_633_nm": 0.26, "colour_CIELAB": {"L*": 50, "a*": 21, "b*": 5, "C*": 22}, "sunlight_absorbed_by_an_opaque_piece_percent": 61, "daylight_through_a_10_nm_film_percent": 75, "width_of_hyperbolic_range_eV": 0.14, "absorption_of_a_small_sphere_in_water_um2_per_um3": {"400 to 700 nm": 21, "700 to 1350 nm": 12}, "mean_interband_ε2_from_800_to_2500_nm": 16}, "structure": {"cell": {"a": 4.498, "c": 45.415}, "sites": [["Ba", "6c", 0, 0, 0.1223], ["Ba", "6c", 0, 0, 0.2865], ["Pt", "6c", 0, 0, 0.4179], ["Cl", "3a", 0, 0, 0]], "relaxed_in": "r²SCAN+rVV10", "starting_structure": "a calculated one from the Alexandria database"}, "ground_state": {"method": "r²SCAN+rVV10", "program": "dft", "energy_above_hull_meV_per_atom": 0, "magnetic_order": "none"}, "notes_on_the_results": {"notes": ["The free electrons' plasma energy is 2.38 eV (2.8 across c and 1.1 along c). The plasmon is given for light polarised across c, where the crystal conducts best. That polarisation's ε₁ first rises through zero at 0.80 eV, but with an ε₂ of 8.1 that is too damped to count as a plasmon. The lowest zero that is sharp, or has little loss, is the plasmon at 5.99 eV. By axis, the lowest plasmons are: 5.99 eV (a zero at 0.80 eV is too damped) across c and 5.31 eV (a zero at 0.16 eV is too damped) along c.", "Up to 8 eV, the mean ε₂ of the transitions between bands has local peaks of 19 at 1.2 eV, 8.8 at 3.9 eV, 3.4 at 5.7 eV and 3.5 at 7.4 eV. For light polarised across c, the ε₂ of the transitions between bands is already over 1 at 0.3 eV, the lowest energy that is looked at, so no onset is given. A clear window, in which it stays under 1 just above the plasmon, is looked for only where the plasmon lies under 5 eV.", "At 633 nm, depending on the polarisation, it reflects 32% across c and 35% along c, a contrast of 4 points by the unrounded values.", "Between 0.5 and 5 eV, a small sphere of it in water absorbs with its most prominent peak at 1.87 eV, where its cross-section for each volume is 42 μm² per μm³ and ε is −2.0 + 3.9i for the polarisation that absorbs most. By 5 eV that cross-section has risen further, to 140. The sphere's plasmon needs ε₁ near −3.5 and a small ε₂.", "From 0.3 eV, the lowest energy that is looked at, to 0.44 eV the crystal is hyperbolic: ε₁ is negative for one polarisation and positive for another, and in both larger in size than ε₂. The loss matters least at 0.30 eV, where ε is −62 + 34i across c and 21 + 10i along c. Its upper end is set by the negative ε₁, and just beyond it ε is −20 + 21i across c."]}, "run_times": {"this_property": ["r²SCAN+rVV10 single point with independent-particle optics (7 atoms, 256 k-points, 142 bands, k·p interpolation between the k-points): 82 s on 4 vCPUs (Intel Xeon)."]}}